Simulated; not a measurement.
{"formula": "TaPd3Au4", "space_group": "C2/m", "property": "relaxed structure and formation energy", "method": {"name": "r²SCAN", "program": "our DFT code", "known_error": "On alloys and other crystals with few anions or none in our tests, it missed measured formation enthalpies by 0.05 eV per atom and volumes by 1.5% on average. Its competing phases and elements may have used any of our builds. Put on one zero, their energies agreed within 0.13 meV per atom in nine of ten, but about one magnetic run in fifty ended in another state."}, "notes": ["A learned potential took the relaxation's first steps, and DFT finished it. No distortion of lower symmetry was looked for, except any that an order of spins or orbitals brings, so the crystal may be unstable against one.", "The values with spin–orbit coupling rest on a further run, with no atom moved. All the others leave it out. In our tests on six compounds, our DFT code and VASP differed by 0.01 eV per atom on average in the coupling's effect on the formation energy.", "The hull is built from a list of measured and predicted phases of these elements, in the same method. Most of those were relaxed by a learned potential and then loosely by DFT, which in a few left the potential's cell as it was.", "In our tests the cohesive energies of 22 transition metals missed by 0.4 eV per atom on average, and a compound carries its elements' errors in proportion.", "The states at the Fermi level are averaged over about 0.1 eV.", "A label such as Pd1 counts that element's sites, in the structure's order.", "The formation energy is relative to bcc Ta, fcc Pd (ferromagnetic in r²SCAN, unlike the real metal; the moments lower that metal by about 10 meV per Pd atom) and fcc Au.", "Our list of phases has no other structure of this formula, so none was compared."], "values": {"formation_energy_eV_per_atom": -0.177, "energy_above_hull_meV_per_atom": 76, "cohesive_energy_eV_per_atom": 4.42, "band_gap_eV": 0.0, "states_at_fermi_level_per_eV_per_atom": 0.47, "unenhanced_sommerfeld_coefficient_mJ_per_K2_per_mol_of_atoms": 1.11, "density_g_per_cm3": 16.38, "volume_Å3_per_atom": 16.32, "magnetic_order": "none", "formation_energy_with_spin_orbit_eV_per_atom": -0.193, "band_gap_with_spin_orbit_eV": 0.0, "states_at_fermi_level_with_spin_orbit_per_eV_per_atom": 0.47, "dimensions_of_bonding": 3, "is_polar": false, "nearest_neighbours_Å": {"Pd–Pd": 2.71, "Au–Au": 2.8, "Ta–Au": 2.8, "Ta–Pd": 2.81}, "neighbours": {"Ta": "6 Au (2 at 2.80 and 4 at 2.86 Å) and 6 Pd at 2.81 Å [cuboctahedron]", "Pd1": "2 Ta at 2.81 Å, 6 Au (4 at 2.83 and 2 at 2.89 Å) and 4 Pd at 2.84 Å [cuboctahedron]", "Pd2": "3 Pd (1 at 2.71 and 2 at 2.84 Å), 2 Ta at 2.81 Å and 7 Au at 2.82 to 2.94 Å [cuboctahedron]", "Au1": "1 Ta at 2.80 Å, 6 Au (2 at 2.82, 2 at 2.86 and 2 at 2.87 Å) and 5 Pd (2 at 2.85, 1 at 2.89 and 2 at 2.93 Å) [cuboctahedron]", "Au2": "5 Au (1 at 2.80, 2 at 2.86 and 2 at 2.87 Å), 5 Pd (2 at 2.82, 2 at 2.83 and 1 at 2.94 Å) and 2 Ta at 2.86 Å [cuboctahedron]"}, "lowest_mixture_of_other_formulas": [{"formula": "TaPd2Au2", "space_group": "C2/m", "share_of_atoms": 0.556, "formation_energy_eV_per_atom": -0.331, "structure_is_from": "Alexandria"}, {"formula": "PdAu3", "space_group": "P4/mmm", "share_of_atoms": 0.333, "formation_energy_eV_per_atom": -0.094, "structure_is_by_analogy": true}, {"formula": "TaPd5Au2", "space_group": "I4/mmm", "share_of_atoms": 0.111, "formation_energy_eV_per_atom": -0.337, "structure_is_from": "Alexandria"}], "energy_above_that_mixture_meV_per_atom": 76}, "structure": {"cell": {"a": 5.63, "b": 11.383, "c": 4.913, "beta": 123.94}, "sites": [["Ta", "2a", 0, 0, 0], ["Pd", "2b", 0, 0.5, 0], ["Pd", "4h", 0, 0.119, 0.5], ["Au", "4g", 0, 0.2461, 0], ["Au", "4h", 0, 0.3769, 0.5]], "relaxed_in": "r²SCAN", "before_relaxation": {"source": "a calculated one from the Alexandria database", "space_group": "C2/m", "cell": {"a": 5.676, "b": 11.473, "c": 4.963, "beta": 123.86}, "sites": [["Ta", "2a", 0, 0, 0], ["Pd", "2b", 0, 0.5, 0], ["Pd", "4h", 0, 0.119, 0.5], ["Au", "4g", 0, 0.2464, 0], ["Au", "4h", 0, 0.3766, 0.5]]}}, "notes_on_the_results": {"notes": ["No lower state came from starting with parallel or opposed spins."]}, "run_times": {"relaxation_and_ground_state": ["The learned potential PET-MAD, first guess at the structure, which DFT may not use (8 atoms): 16 s on 4 vCPUs (AMD EPYC).", "Our DFT code, r²SCAN single point, 9 runs (8 atoms): from 12 s (245 k-points, light settings) to 26 s (245 k-points, spin-polarised, light settings) on 4 vCPUs, summing to 2.6 min.", "Our DFT code, r²SCAN single point, 5 runs: from 13 s (8 atoms, 720 k-points) to 61 s (16 atoms, 168 k-points, spin-polarised, light settings) on 16 vCPUs, summing to 2.1 min.", "Our DFT code, r²SCAN relaxation, 2 runs (8 atoms): 13 s (320 k-points, 5 steps) and 13 s (720 k-points, 4 steps) on 16 vCPUs (AMD EPYC).", "Our DFT code, r²SCAN single point with band energies (8 atoms, 384 k-points, bands at 438 k-points): 15 s on 16 vCPUs (AMD EPYC).", "Our DFT code, r²SCAN single point with density of states (8 atoms, 175 k-points, 1,400-point k-mesh for the density of states): 9 s on 16 vCPUs (AMD EPYC).", "Our DFT code, r²SCAN+SOC single point with density of states (8 atoms, 175 k-points, 1,400-point k-mesh for the density of states): 36 s on 16 vCPUs (AMD EPYC).", "Together these used 68 vCPU-minutes."]}}